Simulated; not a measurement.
{"film": "amorphous In–Ga–Zn oxide (In:Ga:Zn = 3:2:1)", "defect": "one added Cl", "series": "Added Cl atoms in amorphous In–Ga–Zn oxide (In:Ga:Zn = 3:2:1), from site to site", "method": "Plane-wave PAW DFT in our DFT code, at the one k-point (¼, ¼, ¼) and at the film's own fixed lattice. r²SCAN found the structures, with the middle of a smooth cutoff at 330 eV in the searches and then at 540 eV. HSE06, DD-PBE0 and HISS are single points at those structures, at 510 eV. DD-PBE0 has 1/ε∞ = 0.267 of exact exchange, by the film's calculated ε∞, and HISS is a double range-separated hybrid. An even number of electrons was relaxed without spin, and then tested for a lower magnetic state in r²SCAN, but not in the hybrids. \"HSE06, relaxed\" is no single point, but has each structure converged again in HSE06. At each charge DFT relaxed starting structures about the site. Where a first round of those gave a form of the wanted sort, with an even number of electrons, a learned potential proposed more. The lowest form of that sort was taken, which needn't be the lowest in the cell. Where hops were searched, it then settled, step by step, into any lower minimum that it reaches with its charge kept, either over less than 0.2 eV or, if that minimum is no hop away, by a way no higher than its lowest hop. The film wasn't annealed about it. Only the ion Cl⁻ was searched, between the film's atoms or in the place of an O that it pushes out. The first starts lay within about 3.5 Å of the chosen O, and were followed wherever they relaxed to. A formation energy has the Fermi level at the same method's conduction edge, counts Cl from ½Cl₂ at rest, and has Kumagai and Oba's correction for a charge's images. The edges are from a 2×2×2 mesh through Γ. Electrons that spread over more than a quarter of the atoms are the band's, and give no value. Atoms' charges and spins, lengths and harmonic wavenumbers are r²SCAN's, the last with all but the defect's own atoms held. A free energy adds the ideal gases, those atoms' modes and an O₂'s spin states, less the chosen O's three modes for each O of the film that those atoms include or replace, and no other change in the film's vibrations or edges. To see whether the glass itself had relaxed, each of r²SCAN's forms was undone and relaxed, which can miss a gain. A form one hop away wasn't, and may include one. It's the end of a hop that was recorded, and others may end lower. In, Ga and Zn count as bonded to O, F or N within 2.65, 2.35 and 2.5 Å, and to Cl within 0.35 more. Two anions are bonded within 2.1 Å, or 2.3 with Cl. A metal's count of O leaves out an added O₂. Its bond to O is broken or made if it passes that length by 0.15 Å on both sides. Coordinates are in Å from the middle of the defect's anions, or from the O that has most of a lone hole, as are a form's distances to the chosen site and to other forms. The film's change leaves out any atom that is added or taken out, with its bonds.", "film's_making": "The film is modelled by 8 cubic, periodic and stoichiometric cells of 174 atoms, with no surface and no hydrogen of their own. A learned potential cooled each from a melt, at 10 K/ps from 1,900 to 700 K, at no pressure. r²SCAN relaxed the cells to zero pressure, though a cube keeps a shear stress of about 1 GPa, and aged them: it put a vacancy (neutral, and +2) or a proton at each O, or a hydride beside each metal atom, relaxed, undid that and relaxed again, and kept any form that was over 0.04 eV lower with no O–O or metal–metal bond. A wider search can still find lower ones. A sputtered or ALD film isn't made so, and its structure may differ.", "known_errors": "At 30 sites of ten such defects in three compositions, r²SCAN's search was repeated with up to twice the starts and other random shakes. Of their 55 forms, 51 kept their energy within 0.05 eV. The other four differed by 0.3 to 0.5 eV (20 to 35% of r²SCAN's mean gap), two each way, so a search can miss a lower form. In cells four times as large, relaxed again in r²SCAN at the lower cutoff and with no new search, 55 formation energies moved by 0.13 eV, and 39 levels by 0.12 (root mean squares; both about 9% of that gap). Those of charged added O, of two holes and of two trapped electrons moved by up to 0.5. At the same structures, 16 r²SCAN levels differed in VASP by 0.04 eV, and 47 formation energies by 0.08 (root mean squares; 3 and 6% of that gap).", "lab_check": "No energy or level of this defect in an amorphous film was compared with a measurement, so those and their trends with composition are unchecked. In crystals, the enthalpies of making ZnCl₂, GaCl₃ and InCl₃ from their metals' oxides and Cl₂, with O₂ given off, were compared with measured ones, at 298 K and with r²SCAN's harmonic modes. HSE06's were 0.06 eV off for each Cl (a root mean square; 25% of these small enthalpies), within our bar of 0.2 eV, r²SCAN's 28%, DD-PBE0's 24% and HISS's 9%. HSE06's changes between metals were off by 12% of the measured changes, within our bar of 50%. None has dispersion, which would lower these open crystals, so errors may cancel there. HSE06's gap of amorphous InGaZnO₄ is 21% under measured ones, and DD-PBE0's and HISS's are 8 to 9% over.", "cell": {"atoms": "In36 Ga24 Zn12 O102", "side_Å": 13.08, "film's_density_g/cm³": 6.15}, "site": "cell 2, site 82, an O that was chosen at random, apart from its cell's others", "cell's_gap_eV": {"r²SCAN": 1.1, "HSE06": 2.18, "DD-PBE0": 3.04, "HISS": 3.07, "HSE06, relaxed": 2.29}, "calculated_static_permittivity_in_the_correction": 14.0, "charges": [{"charge": "−1", "starting_structures": "45", "it_is": "a chloride ion", "its_anions": [{"atom": "Cl", "its_metals_(and_how_many_O_each_has)": "In at 2.56 Å (5 O), Zn at 2.64 Å (4 O), In at 2.94 Å (5 O)", "Bader_charge_e": -0.64}], "from_the_chosen_site_Å": 4.58, "film's_change": {"furthest_move": "O by 0.97 Å", "move_over_0.5_Å": "2 O", "bonds_broken": "2 In–O", "bonds_made": "1 In–O and 1 Zn–O"}, "atoms_within_3.5_Å_xyz": "Cl 0.00 0.00 0.00; In 0.57 -1.72 1.80; Zn -2.22 -1.42 0.17; O -1.58 -1.29 2.07; In 1.69 1.02 2.17; O 2.48 -0.79 1.43; O 1.79 -0.98 -2.25; O -2.64 -0.46 -1.46; Zn 3.01 -0.75 -0.64; O -0.29 1.80 2.60; O 2.81 1.23 -1.16", "its_own_atoms'_wavenumbers_cm⁻¹": [234, 185, 121], "formation_energy_eV": {"r²SCAN": -0.79, "HSE06": -0.61, "DD-PBE0": -1.01, "HISS": -1.14, "HSE06, relaxed": -0.65}, "of_which_the_images'_correction_in_r²SCAN_eV": 0.07, "to_add_for_a_free_energy_eV": {"against": "1 bar of Cl₂", "100 °C": 0.33}}], "note_on_the_runs": "A run of rough relaxations has up to four, with the time of all and the steps of the longest.", "run_times": ["rough r²SCAN relaxations of a search, in our DFT code, 13 runs (174 to 175 atoms): 108 to 1,230 s each on 4 vCPUs (AMD EPYC, Intel Xeon).", "relaxations with a learned potential, and not DFT (175 atoms): 7 s on one shared H100.", "r²SCAN relaxation and single point, in our DFT code, 2 runs (174 to 175 atoms): 163 to 208 s each on 8 vCPUs (AMD EPYC).", "single points in HSE06, DD-PBE0, HISS, with the search for lower states, in our DFT code (175 atoms): 41 s on one H100.", "HSE06 relaxation and single point, in our DFT code (175 atoms): 23 s on one H100.", "r²SCAN force constants by finite differences, in our DFT code, 2 runs (174 to 175 atoms): 191 to 233 s each on 8 vCPUs (AMD EPYC).", "the molecule Cl₂ in each method, with its modes, in our DFT code (2 atoms): 168 s on 8 vCPUs (AMD EPYC).", "rough r²SCAN relaxations of a search, in our DFT code (174 atoms): 60 s on 8 vCPUs (AMD EPYC).", "single points in HSE06, DD-PBE0, HISS, with the search for lower states, in our DFT code (174 atoms): 42 s on one H200.", "HSE06 relaxation and single point, in our DFT code (174 atoms): 20 s on one H200.", "single points in r²SCAN, HSE06, DD-PBE0, HISS, with the search for lower states, in our DFT code (174 atoms): 122 s on one H200.", "single points in HSE06, with the search for lower states, in our DFT code (174 atoms): 36 s on one H200."]}